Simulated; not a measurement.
{"formula": "HfWO4", "space_group": "Cmmm", "property": "magnetic ordering temperature, exchange couplings and magnons", "method": {"name": "r²SCAN+U (U = 3 eV on W) fit to collinear orders' energies, with a classical Monte Carlo", "program": "The DFT code and UppASD 6.0.2", "known_error": "On oxides and fluorides with a U it was mostly too low, and came within a quarter of the measured ordering temperature for 7 of 9 in our first test but only 1 of 11 in a second, where it gave 0.1 to 2 times the measured one, and it was far too high for a ferromagnetic iodide."}, "notes": ["These values belong to the calculated collinear order, which may well not be the real one, and another order would have others.", "The couplings are from the energies of collinear orders, with the relaxed crystal held. 20 runs were made, in cells of up to 24 atoms. The k-meshes have 32 to 72 points.", "The model leaves out anisotropy, which can hold a collinear order against a small gain.", "The Curie–Weiss temperature is much rougher than an ordering temperature, and can have the wrong sign where couplings compete.", "A coupling's neighbours are the number of such pairs that an atom of its first site has, on average.", "With the same couplings, quantum spins S would have mean-field and Curie–Weiss temperatures (S + 1)/S times as large as these classical ones.", "With a U the couplings and magnons may still be too strong. Classical spins order too low, which can hide that in the temperature.", "The values leave out spin–orbit coupling.", "The remaining notes are on the crystal's structure and ground state.", "The gap in r²SCAN+U may be too narrow, but a U on Mo or W can also open a gap in a crystal that is really a metal.", "The magnetic orders were compared without spin–orbit coupling, which is strong on W, and can change which is lowest.", "r²SCAN+U can choose the wrong magnetic order, or give one to a crystal that really has none."], "caution": "Some of these results are doubtful; see the notes after them.", "values": {"neel_temperature_K": null, "mean_field_temperature_K": null, "curie_weiss_temperature_K": -101, "model_keeps_the_order": false, "magnon_bandwidth_meV": null, "mean_spins_with_what_they_induce_μB": {"W": 2.0}, "chief_couplings": [{"pair": "W–W", "distance_Å": 3.21, "neighbours": 2, "spins": "opposed", "J_meV": -10.3}, {"pair": "W–W", "distance_Å": 5.75, "neighbours": 8, "spins": "parallel", "J_meV": 0.25}, {"pair": "W–W", "distance_Å": 6.42, "neighbours": 2, "spins": "parallel", "J_meV": -1.1}, {"pair": "W–W", "distance_Å": 6.79, "neighbours": 2, "spins": "parallel", "J_meV": -1.4}, {"pair": "W–W", "distance_Å": 7.44, "neighbours": 4, "spins": "opposed", "J_meV": -0.6}]}, "structure": {"cell": {"a": 6.707, "b": 6.792, "c": 3.211}, "sites": [["Hf", "2a", 0, 0, 0], ["W", "2c", 0.5, 0, 0.5], ["O", "4h", 0.1996, 0, 0.5], ["O", "4i", 0, 0.3049, 0]], "relaxed_in": "r²SCAN+U (U = 3 eV on W)", "starting_structure": "a calculated one from the Alexandria database"}, "ground_state": {"method": "r²SCAN+U", "program": "dft", "energy_above_hull_meV_per_atom": 67, "magnetic_order": "antiferromagnetic"}, "notes_on_the_results": {"notes": ["They are fitted to E = −Σ J e·e over pairs of unit vectors, so a positive J favours parallel spins. There are 7 couplings, out to 7.4 Å, which take in those of longer bonds. Of the couplings, 2 are too small to tell from none, and taken as none. The fit misses the energies by 0.29 meV per spin, where those energies span 25 meV per spin. So large a misfit could hide weak couplings that matter, so the results are rough.", "All of one atom's couplings add up to: W +20.1 meV. In such a sum each counts as positive where it favours this order. In the model, parallel spins lie 23 meV per spin above this order, with the structure held.", "Cooled in UppASD, the model ends in a spiral or canted state, 1.9 meV per spin below this order. That gain is 15.7% of the cooled state's energy. In that state the W–W pairs at 5.75 Å that are parallel in this order have a mean cosine of +0.17, and the W–W pairs at 6.79 Å that are parallel in this order have a mean cosine of −0.94.", "In a classical Monte Carlo (UppASD) the cooled state orders at 48 K, against 92 K in mean field. Since that state isn't the collinear order that was calculated, neither of its temperatures is given as a value.", "The remaining notes are on the crystal's structure and ground state.", "A U works against bonds between atoms of Mo or W, and favours moments in their place: in our tests with r²SCAN, it removed the pairs of MoO₂'s measured structure, and took the real La₂Mo₂O₇ from 9 to 67 meV per atom above the hull. Here such atoms have moments and lie near enough to bond, so those moments, the structure and any gap may be false, and the crystal may seem more stable than it is."]}, "run_times": {"this_property": ["r²SCAN+U single point, 20 runs (spin-polarised): from 11 s (12 atoms, 72 k-points) to 31 s (24 atoms, 36 k-points) on 4 vCPUs (AMD EPYC), summing to 6.4 min.", "UppASD, classical Heisenberg Monte Carlo temperature scan with the model's ground state (2 spins and 18 couplings per cell, supercells of some thousands of spins): 34 s on 16 vCPUs (AMD EPYC).", "Together these used 35 vCPU-minutes."]}}